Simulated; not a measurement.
{"formula": "Y2Co2Ag", "space_group": "Cmmm", "property": "electric field gradients and quadrupole couplings", "method": {"name": "r²SCAN", "program": "dft", "known_error": "In our tests on 74 crystals, none a known magnet or with a U, 83 quadrupole couplings lay typically 10% from the measured ones, but small ones can be far off, and in four salts with nearly degenerate d orbitals Fe's Mössbauer splittings were mostly 1.6 to 3 times too large."}, "notes": ["The gradients are for atoms at rest. Vzz is the tensor's principal value of largest size. A coupling is the size of eQVzz/h, for the isotope's tabulated quadrupole moment Q (Stone, IAEA, INDC(NDS)-0833, 2021).", "The gradients are those of the magnetic state, whose order, uneven filling of the orbitals or slight distortion can give a site a gradient or an asymmetry that the structure's symmetry forbids. Where it makes a site's atoms differ, the largest is given. An NQR line leaves out the hyperfine field of that order, which would split it.", "The remaining notes are on the crystal's structure and ground state.", "r²SCAN puts the magnetic metals Cr, Fe and Co too low in energy beside many of their compounds, so one that has been made can seem unstable, most of all where that element is among its competing phases.", "r²SCAN can give a metal moments that are too large, or that the real one lacks, and can choose the wrong order."], "caution": "Some of these results are doubtful; see the notes after them.", "values": {"sites": {"Y": {"Vzz_1e21_V_per_m2": 4.27, "asymmetry": 0.84}, "Co": {"Vzz_1e21_V_per_m2": 2.93, "asymmetry": 0.69, "Vzz_axis": "along a", "isotope": "59Co", "quadrupole_coupling_size_MHz": 29.7, "highest_NQR_line_MHz": 6.05}, "Ag": {"Vzz_1e21_V_per_m2": -5.8, "asymmetry": 0.01}}}, "structure": {"cell": {"a": 3.809, "b": 13.494, "c": 3.908}, "sites": [["Y", "4i", 0, 0.1325, 0], ["Co", "4j", 0, 0.2908, 0.5], ["Ag", "2c", 0.5, 0, 0.5]], "relaxed_in": "r²SCAN", "starting_structure": "a calculated one from the Alexandria database"}, "ground_state": {"method": "r²SCAN", "program": "dft", "energy_above_hull_meV_per_atom": 46, "magnetic_order": "antiferromagnetic"}, "notes_on_the_results": {"notes": ["By Löwdin's projections, Co's d orbitals hold 7.87 electrons, and dxy + dx²−y² − (dxz + dyz)/2 − dz² is +0.19, with z along the axis of Vzz. These counts move charge from anions to cations, so they compare only between sites with like neighbours, and to about 0.03 electron. A positive imbalance makes Vzz more positive, but uneven p orbitals, which aren't counted, often outweigh it.", "At Y and Ag, a coarser mesh of k-points may change the gradient by up to a quarter, or by 0.04 × 10²¹ V/m² where it is small.", "Where the asymmetry is near 1, Vzz's sign and axis say little."]}, "run_times": {"this_property": ["r²SCAN single point with electric field gradients, 2 runs (10 atoms, spin-polarised): 64 s (1,080 k-points) and 99 s (2,160 k-points) on 16 vCPUs (AMD EPYC).", "r²SCAN single point (10 atoms, 540 k-points, spin-polarised): 44 s on 16 vCPUs (AMD EPYC).", "Together these used 55 vCPU-minutes."]}}